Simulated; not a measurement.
{"formula": "CuTiVS4", "space_group": "Pmma", "property": "relaxed structure and formation energy", "method": {"name": "r²SCAN", "program": "dft", "known_error": "On magnetic metals in our tests, it missed measured formation enthalpies by 0.08 eV per atom and volumes by 2% on average. Its competing phases and elements may have used any of our builds. Put on one zero, their energies agreed within 0.13 meV per atom in nine of ten, but about one magnetic run in fifty ended in another state."}, "notes": ["A learned potential took the relaxation's first steps, and DFT finished it. No distortion of lower symmetry was looked for, except any that an order of spins or orbitals brings, so the crystal may be unstable against one.", "The hull is built from a list of measured and predicted phases of these elements, in the same method. Most of those were relaxed by a learned potential and then loosely by DFT, which in a few left the potential's cell as it was.", "In our tests the cohesive energies of 22 transition metals missed by 0.4 eV per atom on average, and a compound carries its elements' errors in proportion.", "The states at the Fermi level are averaged over about 0.1 eV.", "A label such as Cu1 counts that element's sites, in the structure's order.", "Without a U, r²SCAN can turn an insulating sulfide or selenide with moments into a metal, as r²SCAN did GaV₄S₈ in our tests, though most such metals had no gap in HSE06 either.", "r²SCAN can give a metal moments that are too large, or that the real one lacks, and can choose the wrong order."], "caution": "Some of these results are doubtful; see the notes after them.", "values": {"formation_energy_eV_per_atom": -1.199, "energy_above_hull_meV_per_atom": 0, "cohesive_energy_eV_per_atom": 4.78, "band_gap_eV": 0.0, "states_at_fermi_level_per_eV_per_atom": 0.26, "unenhanced_sommerfeld_coefficient_mJ_per_K2_per_mol_of_atoms": 0.61, "density_g_per_cm3": 3.94, "volume_Å3_per_atom": 17.51, "magnetic_order": "ferromagnetic", "kind_of_order_is_decided_in_this_method": false, "net_moment_μB_per_formula_unit": 1.99, "dimensions_of_bonding": 3, "is_polar": false, "nearest_neighbours_Å": {"Cu–S": 2.22, "V–S": 2.37, "Ti–S": 2.43}, "neighbours": {"Cu1": "4 S at 2.26 Å [CuS₄ tetrahedron]", "Cu2": "4 S (2 at 2.22 and 2 at 2.23 Å) [CuS₄ tetrahedron]", "Ti1 and Ti2": "6 S at 2.43 to 2.44 Å [TiS₆ octahedron, angles 87 to 93°]", "V": "6 S at 2.37 to 2.47 Å [VS₆ octahedron, angles 83 to 94°]", "S1 and S2": "1 Cu at 2.22 to 2.26 Å, 1 Ti at 2.43 to 2.44 Å and 2 V at 2.37 to 2.47 Å", "S3 and S4": "1 Cu at 2.23 to 2.26 Å, 2 Ti at 2.43 to 2.44 Å and 1 V at 2.44 to 2.45 Å"}, "shortest_distances_of_other_pairs_Å": {"V–V": 3.29, "Ti–V": 3.45, "Ti–Ti": 3.52}, "lowest_mixture_of_other_formulas": [{"formula": "CuTi4S8", "space_group": "F-43m", "share_of_atoms": 0.464, "formation_energy_eV_per_atom": -1.427, "structure_is_by_analogy": true}, {"formula": "Cu3VS4", "space_group": "P-43m", "share_of_atoms": 0.286, "formation_energy_eV_per_atom": -0.718, "structure_is_from": "the Materials Project"}, {"formula": "V3S4", "space_group": "C2/m", "share_of_atoms": 0.25, "formation_energy_eV_per_atom": -1.304, "structure_is_from": "the Materials Project"}], "energy_above_that_mixture_meV_per_atom": -5}, "structure": {"cell": {"a": 7.035, "b": 6.998, "c": 9.958}, "sites": [["Cu", "2e", 0.25, 0, 0.369], ["Cu", "2f", 0.25, 0.5, 0.1254], ["Ti", "2a", 0, 0, 0], ["Ti", "2d", 0, 0.5, 0.5], ["V", "4k", 0.25, 0.2651, 0.7483], ["S", "4i", 0.0176, 0, 0.7557], ["S", "4j", 0.0065, 0.5, 0.7445], ["S", "4k", 0.25, 0.241, 0.9942], ["S", "4k", 0.25, 0.2598, 0.5032]], "relaxed_in": "r²SCAN", "before_relaxation": {"source": "a calculated one from the Materials Project", "space_group": "Imma", "cell": {"a": 7.022, "b": 7.049, "c": 9.953}, "sites": [["Cu", "4e", 0, 0.25, 0.6242], ["Ti", "4c", 0.25, 0.25, 0.25], ["V", "4a", 0, 0, 0], ["S", "8h", 0, 0.0092, 0.244], ["S", "8i", 0.2368, 0.25, 0.0046]]}}, "notes_on_the_results": {"notes": ["The crystal's relaxation began in space group Imma with 14 atoms in the primitive cell, and didn't keep that symmetry.", "Through its 4 S, each Cu shares corners with 6 Ti and 6 V. Through its 6 S, each Ti shares edges with 2 Ti and 4 V, and corners with 6 Cu. Through its 6 S, V shares edges with 4 Ti and 2 V, and corners with 6 Cu.", "The formation energy is relative to fcc Cu, ω-Ti (lower in r²SCAN than its usual form), bcc V and orthorhombic S₈.", "Another structure of this formula, one from the Materials Project in space group Imma, lies 2 meV per atom above the crystal, which counts as a tie, and has nearly the same volume.", "The magnetic order is undecided, since the lowest states are too close to rank with confidence.", "It has no gap, as the valence and conduction bands overlap, by at least 0.22 eV."]}, "run_times": {"relaxation_and_ground_state": ["The learned potential PET-OMat, first guess at the structure, which DFT may not use (14 atoms): 7 s on 4 vCPUs (Intel Xeon).", "r²SCAN single point, 4 runs (14 atoms): from 12 s (5×5×5 k-mesh, light settings) to 30 s (5×5×5 k-mesh, spin-polarised, light settings) on 4 vCPUs (AMD EPYC), summing to 90 s.", "r²SCAN single point, 19 runs (spin-polarised): from 10 s (14 atoms, 5×5×5 k-mesh, light settings) to 1.7 min (56 atoms, 96 k-points) on 16 vCPUs (AMD EPYC), summing to 13 min.", "r²SCAN relaxation, 7 runs (spin-polarised): from 25 s (14 atoms, 192 k-points, 6 steps) to 3.5 min (56 atoms, 54 k-points, 6 steps) on 16 vCPUs (AMD EPYC), summing to 14 min.", "r²SCAN single point with band energies, 3 runs (28 atoms, 200 k-points, spin-polarised): from 57 s (bands at 17 k-points) to 1.8 min (bands at 114 k-points) on 16 vCPUs (AMD EPYC), summing to 3.7 min.", "Together these used 8.3 vCPU-hours."]}}